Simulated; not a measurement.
{"formula": "Pb2O3", "space_group": "P2_1/c", "property": "relaxed structure and ground state", "method": {"name": "MS2", "program": "VASP 6.6.1", "in_general": "The crystal is relaxed with density functional theory in VASP, a plane-wave PAW code, using MS2, a meta-GGA functional, with spin. DFT starts from a learned potential's guess (PET-MAD or PET-OMat) where that lies near the starting structure, and from the starting structure too where the guess goes far. A few collinear magnetic orders are tried wherever a moment survives, and the relaxation keeps the starting symmetry unless such an order lowers it. All this is at 0 K, for perfectly ordered crystals, without zero-point energy, spin–orbit coupling, a Hubbard U or long-range dispersion forces. VASP gives the energies, forces and stresses, and our own optimiser moves the atoms and the cell, with the stress corrected for the finite cutoff. In our tests, runs on one structure settled in states up to 0.17 eV per atom apart, and volumes were up to 8% too small.", "caveats": ["Spin–orbit coupling, which is left out, may narrow or close this gap. In our tests on 186 insulators with lead, pooled over methods from PBE and r²SCAN to hybrids and G₀W₀, it took 0.3 eV off the gap in the median, and up to 1.4."]}, "values": {"volume_Å3_per_atom": 15.48, "density_g_per_cm3": 9.92, "formation_energy_eV_per_atom": -0.957, "band_gap_eV": 1.25, "least_direct_gap_eV": 1.35, "magnetic_order": "none"}, "structure": {"cell": {"a": 7.573, "b": 5.66, "c": 7.842, "beta": 112.94}, "sites": [["Pb", "4e", 0.0891, 0.246, 0.1167], ["Pb", "4e", 0.3879, 0.74, 0.8537], ["O", "4e", 0.0682, 0.0663, 0.3601], ["O", "4e", 0.1913, 0.592, 0.5505], ["O", "4e", 0.3704, 0.1269, 0.7659]], "relaxed_in": "MS2", "starting_structure": "a calculated one from the Materials Project", "before_relaxation": {"space_group": "P2_1/c", "cell": {"a": 7.601, "b": 5.681, "c": 7.851, "beta": 112.93}, "sites": [["Pb", "4e", 0.0886, 0.2456, 0.1171], ["Pb", "4e", 0.3877, 0.7417, 0.8539], ["O", "4e", 0.0663, 0.0675, 0.3596], ["O", "4e", 0.1906, 0.5912, 0.5504], ["O", "4e", 0.3687, 0.1269, 0.7651]]}}, "notes_on_the_results": {"notes": ["Relaxed Pb₂O₃: space group P2_1/c, 20 atoms in the primitive cell, 15.48 Å³ per atom, 9.92 g/cm³", "Neighbours: Pb1 has 6 O at 2.12 to 2.23 Å [PbO₆ octahedron, angles 80 to 98°]. Pb2 has 6 O at 2.28 to 2.99 Å [1 more O at 3.38 Å]. O1 has 4 Pb (2 at 2.22, 1 at 2.23 and 1 at 2.99 Å). O2 has 4 Pb (2 at 2.20, 1 at 2.41 and 1 at 2.70 Å). O3 has 4 Pb (3 at 2.12 to 2.45 and 1 at 2.93 Å). The shortest Pb–Pb distance is 3.32 Å.", "Formation energy: −0.957 eV per atom, from fcc Pb (space group Fm-3m) and O₂ molecules.", "Magnetism: no moments survive from a start with parallel spins.", "Band gap (MS2): 1.25 eV, indirect, from a point near k = (0.06, 0.19, −0.06) to the zone-boundary point k = (0.5, 0, 0). The least direct gap is 1.35 eV, at the zone-boundary point k = (0.5, 0, 0). Spin–orbit coupling, which is left out, may narrow or close this gap. In our tests on 186 insulators with lead, pooled over methods from PBE and r²SCAN to hybrids and G₀W₀, it took 0.3 eV off the gap in the median, and up to 1.4. Here k is in the reciprocal axes of the conventional cell."]}, "run_times": {"this_calculation": ["VASP, MS2 single point (20 atoms, 24 k-points, spin-polarised, light settings): 9.2 min on 4 vCPUs (AMD EPYC).", "VASP, MS2 single point (20 atoms, 72 k-points): 2.9 min on 16 vCPUs (Intel Xeon).", "The learned potential PET-OMat, finite-difference Hessian to precondition DFT's relaxation (20 atoms): 15 s on 4 vCPUs (Intel Xeon).", "VASP, MS2 relaxation (20 atoms, 24 k-points, 3 steps): 3.1 min on 16 vCPUs (Intel Xeon).", "VASP, MS2 single point with band energies (20 atoms, 36 k-points, bands at 136 k-points): 11 min on 16 vCPUs (Intel Xeon).", "Together these used 5.2 vCPU-hours."]}}